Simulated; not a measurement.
{"formula": "Au7Zn2Al", "space_group": "P3m1", "property": "relaxed structure and formation energy", "method": {"name": "r²SCAN", "program": "dft", "known_error": "On alloys and other crystals with few anions or none in our tests, it missed measured formation enthalpies by 0.05 eV per atom and volumes by 1.5% on average. Its competing phases and elements may have used any of our builds. Put on one zero, their energies agreed within 0.13 meV per atom in nine of ten, but about one magnetic run in fifty ended in another state."}, "notes": ["A learned potential took the relaxation's first steps, and DFT finished it. No distortion of lower symmetry was looked for, except any that an order of spins or orbitals brings, so the crystal may be unstable against one.", "The values with spin–orbit coupling rest on a further run, with no atom moved. All the others leave it out.", "The hull is built from a list of measured and predicted phases of these elements, in the same method. Most of those were relaxed by a learned potential and then loosely by DFT, which in a few left the potential's cell as it was.", "In our tests the cohesive energies of 22 transition metals missed by 0.4 eV per atom on average, and a compound carries its elements' errors in proportion.", "The states at the Fermi level are averaged over about 0.1 eV.", "A label such as Au1 counts that element's sites, in the structure's order.", "The formation energy is relative to fcc Au, hcp Zn and fcc Al."], "structure": {"cell": {"a": 4.339, "c": 10.915}, "sites": [["Au", "1a", 0, 0, 0], ["Au", "1a", 0, 0, 0.2677], ["Au", "1a", 0, 0, 0.5342], ["Au", "1b", "1/3", "2/3", 0.147], ["Au", "1b", "1/3", "2/3", 0.6881], ["Au", "1c", "2/3", "1/3", 0.3849], ["Au", "1c", "2/3", "1/3", 0.8491], ["Zn", "1a", 0, 0, 0.7665], ["Zn", "1b", "1/3", "2/3", 0.445], ["Al", "1c", "2/3", "1/3", 0.0886]], "relaxed_in": "r²SCAN", "before_relaxation": {"source": "a calculated one from the Alexandria database", "space_group": "P3m1", "cell": {"a": 4.389, "c": 11.03}, "sites": [["Au", "1a", 0, 0, 0], ["Au", "1a", 0, 0, 0.2669], ["Au", "1a", 0, 0, 0.534], ["Au", "1b", "1/3", "2/3", 0.1471], ["Au", "1b", "1/3", "2/3", 0.6865], ["Au", "1c", "2/3", "1/3", 0.3823], ["Au", "1c", "2/3", "1/3", 0.8502], ["Zn", "1a", 0, 0, 0.7664], ["Zn", "1b", "1/3", "2/3", 0.4429], ["Al", "1c", "2/3", "1/3", 0.0894]]}}, "values": {"formation_energy_eV_per_atom": -0.145, "energy_above_hull_meV_per_atom": 65, "cohesive_energy_eV_per_atom": 3.19, "band_gap_eV": 0.0, "states_at_fermi_level_per_eV_per_atom": 0.3, "unenhanced_sommerfeld_coefficient_mJ_per_K2_per_mol_of_atoms": 0.71, "density_g_per_cm3": 14.34, "volume_Å3_per_atom": 17.8, "magnetic_order": "none", "formation_energy_with_spin_orbit_eV_per_atom": -0.148, "band_gap_with_spin_orbit_eV": 0.0, "states_at_fermi_level_with_spin_orbit_per_eV_per_atom": 0.3, "dimensions_of_bonding": 3, "is_polar": true, "nearest_neighbours_Å": {"Au–Zn": 2.54, "Au–Al": 2.59, "Au–Au": 2.81}, "neighbours": {"Au1": "1 Zn at 2.55 Å, 3 Al at 2.69 Å and 7 Au (1 at 2.92, 3 at 2.97 and 3 at 3.00 Å)", "Au2": "8 Au at 2.81 to 2.92 Å, 3 Zn at 3.17 Å and 3 Al at 3.18 Å", "Au3": "4 Zn (1 at 2.54 and 3 at 2.69 Å) and 7 Au (1 at 2.91, 3 at 2.99 and 3 at 3.02 Å)", "Au4": "3 Al at 2.59 Å, 6 Au (3 at 2.83 and 3 at 2.97 Å) and 1 Zn at 3.25 Å", "Au5": "4 Zn at 2.65 Å and 6 Au (3 at 3.02 and 3 at 3.06 Å)", "Au6": "3 Zn at 2.59 Å, 6 Au (3 at 2.81 and 3 at 2.99 Å) and 1 Al at 3.23 Å", "Au7": "1 Al at 2.61 Å, 3 Zn at 2.66 Å and 6 Au (3 at 3.00 and 3 at 3.06 Å)", "Zn1": "8 Au at 2.54 to 2.66 Å [cube]", "Zn2": "11 Au (7 at 2.59 to 2.69 and 4 at 3.17 to 3.25 Å)", "Al": "11 Au (7 at 2.59 to 2.69 and 4 at 3.18 to 3.23 Å)"}, "lowest_mixture_of_other_formulas": [{"formula": "Au3Zn", "space_group": "Cmce", "share_of_atoms": 0.575, "formation_energy_eV_per_atom": -0.149, "structure_is_from": "the Materials Project"}, {"formula": "Au7Al4", "space_group": "P2_1/m", "share_of_atoms": 0.275, "formation_energy_eV_per_atom": -0.349, "structure_is_from": "our own calculations"}, {"formula": "Au5Zn3", "space_group": "Ibam", "share_of_atoms": 0.15, "formation_energy_eV_per_atom": -0.192, "structure_is_from": "the Materials Project"}], "energy_above_that_mixture_meV_per_atom": 65}, "notes_on_the_results": {"notes": ["Another structure of this formula, one from Alexandria in space group C2/c, lies 52 meV per atom below the crystal. That structure has a formation energy of −0.197 eV per atom and 16.6 Å³ per atom, and is listed with 20 atoms in its primitive cell. On its own mesh of k-points, that structure's gap is zero in r²SCAN.", "No lower state came from starting with parallel spins."]}, "run_times": {"relaxation_and_ground_state": ["The learned potential PET-MAD, first guess at the structure, which DFT may not use (10 atoms): 18 s on 4 vCPUs (AMD EPYC).", "r²SCAN single point, 5 runs (10 atoms): from 14 s (243 k-points, light settings) to 57 s (576 k-points) on 4 vCPUs (Intel Xeon), summing to 2.8 min.", "r²SCAN relaxation, 2 runs (10 atoms): 12 s (243 k-points, 6 steps) and 19 s (576 k-points, 5 steps) on 16 vCPUs (Intel Xeon).", "r²SCAN single point with band energies (10 atoms, 243 k-points, bands at 139 k-points): 23 s on 16 vCPUs (Intel Xeon).", "r²SCAN single point with density of states (10 atoms, 144 k-points, 1,152-point k-mesh for the density of states): 11 s on 16 vCPUs (Intel Xeon).", "r²SCAN+SOC single point with density of states (10 atoms, 144 k-points, 1,152-point k-mesh for the density of states): 46 s on 16 vCPUs (Intel Xeon).", "Together these used 42 vCPU-minutes."]}}